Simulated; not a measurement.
{"formula": "Mg8PtIn2", "space_group": "Immm", "property": "optical response and colour of a metal", "method": {"name": "r²SCAN", "program": "dft", "known_error": "In our tests on 21 metals, its reflectance near 633 nm missed the measured one by 4 percentage points in the median, but by 19 to 28 in copper, TiN and AuAl₂, and in an earlier test by 38 in VN."}, "notes": ["The spectrum is that of independent particles, without local fields or spin–orbit coupling. The free electrons' damping isn't calculated, but taken as 0.1 eV. The transitions between bands are smeared by 0.1 eV, and their lifetimes, which would smooth peaks and dips, are left out.", "A reflectance is a flat surface's at normal incidence, and the colour is that of its mirror reflection in daylight. They and ε are means over polarisations. The film is free-standing and has that mean ε, and the sunlight is AM1.5G. The sphere is far smaller than the wavelength, and a value for a range is a mean over photon energy.", "The lowest plasmon is taken as the first energy at which ε₁ rises through zero with an ε₂ under 2, or under 5 if that zero is sharp. The strongest peak of energy loss can lie far higher. Over 8 eV ε₁ often grazes zero, so the plasmon can be many eV wide, and another zero could have counted. Its energy hasn't been tested against measurement."], "structure": {"cell": {"a": 4.811, "b": 6.743, "c": 14.391}, "sites": [["Mg", "4g", 0, 0.2316, 0], ["Mg", "4i", 0, 0, 0.1804], ["Mg", "8l", 0, 0.2407, 0.3649], ["Pt", "2b", 0, 0.5, 0.5], ["In", "4j", 0.5, 0, 0.3203]], "relaxed_in": "r²SCAN", "starting_structure": "a calculated one from the Alexandria database"}, "values": {"unscreened_plasma_energy_of_free_electrons_eV": 5.27, "least_unscreened_plasma_energy_over_polarisations_eV": 5.02, "polarisation_of_plasmon_and_onset": "none, as they are those of the mean ε", "lowest_plasmon_eV": 11.61, "interband_onset_eV": null, "reflectance_percent": {"450 nm": 75, "550 nm": 74, "633 nm": 71, "650 nm": 70}, "permittivity_at_633_nm": {"ε1": -16, "ε2": 36}, "interband_ε2": {"0.5 eV": 70, "0.75 eV": 29, "1 eV": 20, "1.25 eV": 26, "1.5 eV": 46, "2 eV": 34, "3 eV": 9.9, "5 eV": 2.6}, "plasmonic_quality_−ε1/ε2_at_633_nm": 0.44, "colour_CIELAB": {"L*": 89, "a*": -1, "b*": -1, "C*": 1}, "sunlight_absorbed_by_an_opaque_piece_percent": 29, "daylight_through_a_10_nm_film_percent": 13, "width_of_hyperbolic_range_eV": 0.0, "absorption_of_a_small_sphere_in_water_um2_per_um3": {"400 to 700 nm": 9.3, "700 to 1350 nm": 4.0}, "mean_interband_ε2_from_800_to_2500_nm": 33}, "ground_state": {"method": "r²SCAN", "program": "dft", "energy_above_hull_meV_per_atom": 14, "magnetic_order": "none"}, "notes_on_the_results": {"notes": ["The free electrons' plasma energy is 5.27 eV (5.4 along a, 5.0 along b and 5.4 along c). The mean ε₁ first rises through zero at 1.15 eV, but with an ε₂ of 24 that is too damped to count as a plasmon. The lowest zero that is sharp, or has little loss, is the plasmon at 11.61 eV.", "Up to 8 eV, the mean ε₂ of the transitions between bands has a local peak of 46 at 1.6 eV. It is already over 1 at 0.3 eV, the lowest energy that is looked at, so no onset is given. A clear window, in which it stays under 1 just above the plasmon, is looked for only where the plasmon lies under 5 eV.", "Between 0.5 and 5 eV, a small sphere of it in water absorbs with its most prominent peak at 1.12 eV, where its cross-section for each volume is 5.3 μm² per μm³ and ε is −2.6 + 20i for the polarisation that absorbs most. By 5 eV that cross-section has risen further, to 170. The sphere's plasmon needs ε₁ near −3.5 and a small ε₂.", "From 1.42 eV to 1.58 eV, ε₁ is negative for one polarisation and positive for another. But to count as hyperbolic it has to be larger in size than ε₂ in both, and no such range is 0.05 eV wide. Within that stretch it comes nearest at 1.50 eV, where ε is 10 + 50i along a, 6.5 + 49i along b and −7.8 + 42i along c."]}, "run_times": {"this_property": ["r²SCAN single point with independent-particle optics (11 atoms, 243 k-points, 136 bands, k·p interpolation between the k-points): 1.8 min on 4 vCPUs (AMD EPYC)."]}}